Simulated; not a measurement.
{"formula": "CoNi5As", "space_group": "P4/mmm", "property": "band gap", "method": {"name": "HSE06, without phonons or spin–orbit coupling", "program": "dft", "known_error": "In our tests HSE06 closed several narrow gaps, of up to 0.3 eV, and an optical one of 0.75 eV. A zero can also be false where the real crystal has a lower symmetry."}, "notes": ["The run keeps the crystal's symmetry, so it could miss a gap that needs orbitals or charges to order.", "The remaining notes are on the crystal's structure and ground state.", "r²SCAN puts the magnetic metals Cr, Fe and Co too low in energy beside many of their compounds, so one that has been made can seem unstable, most of all where that element is among its competing phases.", "r²SCAN can give a metal moments that are too large, or that the real one lacks, and can choose the wrong order."], "structure": {"cell": {"a": 3.552, "c": 6.506}, "sites": [["Co", "1a", 0, 0, 0], ["Ni", "1c", 0.5, 0.5, 0], ["Ni", "4i", 0, 0.5, 0.2656], ["As", "1d", 0.5, 0.5, 0.5]], "relaxed_in": "r²SCAN", "starting_structure": "a calculated one from the Alexandria database"}, "values": {"band_gap_eV": 0.0}, "ground_state": {"method": "r²SCAN", "program": "dft", "energy_above_hull_meV_per_atom": 65, "band_gap_eV": 0.0, "magnetic_order": "antiferromagnetic"}, "run_times": {"this_property": ["HSE06 single point with band energies (14 atoms, 98 k-points, bands at 10 k-points, spin-polarised): 54 s on 16 vCPUs (AMD EPYC).", "HSE06 single point (14 atoms, 98 k-points, spin-polarised): 37 s on 16 vCPUs (AMD EPYC).", "Together these used 24 vCPU-minutes."]}}